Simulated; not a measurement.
{"material": "Ruddlesden–Popper Ca₂ZrO₄, as a (001) film at 0% biaxial strain", "wanted": "its permittivity, soft modes and gap, as a capacitor's dielectric", "series": ["Ruddlesden–Popper A₂ZrO₄, as a (001) film at 0% biaxial strain: A changes", "Ruddlesden–Popper Ca₂MO₄, as a (001) film at 0% biaxial strain: M changes", "Ruddlesden–Popper Ca₂ZrO₄, as a (001) film under biaxial strain: the strain changes", "Ruddlesden–Popper Caₙ₊₁ZrₙO₃ₙ₊₁, as a (001) film at 0% biaxial strain: n changes"], "method": "Plane-wave PAW DFT in VASP 6.6.1 (a patched build, r10), at 0 K and without spin, in a neutral periodic cell, Ca₈Zr₄O₁₆. It has a cutoff of 600 eV, mostly the GW potentials, a correction for Pulay stress, and 8 k-points, moved a quarter of a step off Γ. The learned potential PET-MAD searched for distortions from 33 shaken starts, and PBEsol relaxed its lowest minimum. Each functional relaxed the atoms and the lattice itself, and went on downhill wherever a vibration at Γ was unstable, alone or with a strain, whose stiffness was taken from the learned potential. So only distortions with this cell's period were tried. The film is a bulk cell with no surfaces, which can stretch and shear out of its plane. Its strain is counted from the stress-free cell's lattice in the same functional, made tetragonal at its own volume, and is positive in tension. Force constants are by central differences: along all 81 directions in PBEsol, and along the soft and polar ones (11 in r²SCAN+rVV10 and 12 in the LDA) in the others, with PBEsol's between the rest. Optical permittivities and Born charges are by perturbation theory, which VASP doesn't have for meta-GGAs. So each permittivity that is labelled r²SCAN+rVV10 has that functional's structure and forces, but PBEsol's optical part and Born charges on that structure. For fields of 1 MV/cm, the atoms are relaxed at fixed strain under the field's forces on their zero-field Born charges, with the symmetry that the field leaves. Gaps are on a finer mesh through Γ. A hybrid's is for the r²SCAN+rVV10 structure, as PBEsol's gap there plus the hybrid's change from it on a coarse mesh. The dielectric-dependent hybrid is PBE0 with its share of exact exchange set to 1 over PBEsol's mean optical permittivity there.", "definitions": "Permittivities are relative and at fixed strain, for one domain with classical ions at 0 K, and have no part from moving walls, hopping defects or carriers. a, b and c are the conventional axes of the ideal Ruddlesden–Popper structure, as this cell deforms them. Where it shears them, values along a, b and c are along the three perpendicular directions that lie nearest to them. A mean is a third of the trace. A numerical range is for every force constant being 0.1 eV/Å² stiffer or softer, and a permittivity is given as over a value where a direction that carries a dipole is too flat to resolve. The permittivity between two fields is the change in electric displacement over the change in field, each applied to the relaxed cell. An axis's soft mode is the lowest transverse vibration that gives at least a tenth of the ions' permittivity along it, or else the one that gives most. Where several give about a tenth, a slight change in the forces can change which that is. Even with no strain, a film's plane can split equal vibrations, and so their share. Vibrations within 5 per cm of each other count as one. A negative frequency is an imaginary one. A polar distortion is one that allows a polarisation which the ions on their ideal sites wouldn't, and may be only a dopant's off-centring. Shifts are from the nearest ideal sites, less the anions' mean shift. Their polarisation has no part from the electrons, and includes that of the atoms that move around a dopant or vacancy, which isn't ferroelectricity. Space groups hold within 0.012 Å, and coordinations are Hoppe's effective ones. A cell's framework is the bonds of the cations on Zr's sites, up to 1.3 times each one's mean length. The cell counts as its phase while it keeps most of the ideal framework's bonds, gains few others, and keeps roughly its shape, so it may be tilted, distorted, or rebuilt around a dopant.", "known_errors": ["Against measurements, where the first method is judged by marks that were set beforehand. In these checks alone, a cell with any polar distortion counts as having a 1/ε of 0, since none of the measured crystals is ferroelectric.", "1/ε of zirconates, hafnates, scandates and like perovskites at room temperature, in r²SCAN+rVV10, PBEsol and the LDA: 22 values are off by a mean 10%, 13% and 11%, or with signs −2.5%, −8% and −2.3% (mark 20%). That passes.", "1/ε between undoped oxides or their axes, in r²SCAN+rVV10, PBEsol and the LDA: 20 changes are off by 23%, 24% and 26% of their mean size (mark 50%); the sign is right in 20, 20 and 20 of 20 (mark 80%). That passes. Scored again afterwards, with each polar cell's own permittivity: 20 changes are off by 24%, 26% and 26% of their mean size; the sign is right in 20, 19 and 20 of 20.", "Anatase's soft mode under strain, with no measurement on strained rutile, in r²SCAN+rVV10, PBEsol and the LDA: 3 changes are off by 113%, 121% and 62% of their mean size (mark 50%); the sign is right in 3, 3 and 3 of 3 (mark 100%). That misses.", "The permittivity in a field has no check against measurements for such oxides.", "Undoped oxides' soft modes at room temperature, in r²SCAN+rVV10, PBEsol and the LDA: 11 values are off by a mean 17%, 27% and 15%, or with signs −14%, −27% and −9% (mark 15%). That misses.", "Lattice constants from rutile to RuO₂, IrO₂ and SnO₂, in r²SCAN+rVV10, PBEsol and the LDA: 6 changes are off by 10%, 17% and 16% of their mean size (mark 20%); the sign is right in 6, 6 and 6 of 6 (mark 100%). That passes.", "Undoped oxides' lattice constants at room temperature, in r²SCAN+rVV10, PBEsol and the LDA: 12 values are off by a mean 0.2%, 0.3% and 1.2%, or with signs −0.2%, −0.3% and −1.2% (mark 0.5%). That passes.", "Undoped oxides' optical permittivity, which for the first method is PBEsol's on its structure, in r²SCAN+rVV10, PBEsol and the LDA: 7 values are off by a mean 15%, 16% and 15%, or with signs 15%, 16% and 15% (mark 10%). That misses.", "Undoped oxides' gaps, mostly optical ones, in HSE06, the dielectric-dependent hybrid, r²SCAN+rVV10, PBEsol and the LDA: 18 values are off by a mean 8%, 6%, 29%, 42% and 40%, or with signs −2.6%, 3.0%, −29%, −42% and −40% (mark 10%); 11 changes are off by 38%, 20%, 38%, 48% and 43% of their mean size (mark 50%); the sign is right in 10, 11, 10, 9 and 10 of 11 (mark 80%). That passes.", "A ferroelectric cell's permittivity is that of one frozen domain. So a dopant or strain that makes it more polar can lower it here, and yet raise it at room temperature, by bringing the Curie point nearer. No such permittivity has a check against measurements.", "A finer k-mesh moved a soft mode's force constant by up to 0.1 eV/Å² in rutile, anatase and SrTiO₃, which is about 3% of a permittivity of 100, and 30% of one of 1,000. Equivalent axes can differ by as much. Four cases were repeated whole on finer meshes, which moved their gaps by under 1%.", "In the first 63 repeats in Quantum ESPRESSO, with other potentials, PBEsol's 1/ε differed by a median 3%. Soft crystals differed more: KTaO₃'s permittivity was about 330 here and 2,500 there, and BaO's 109 and 75.", "The learned potential slightly favours polar forms. Of the first 135 cells that were searched again from another seed, two ended lower, by 1 and 4 meV per formula unit. "], "static_permittivity_normal_to_the_film": {"r²SCAN+rVV10": 14.7, "PBEsol": 15.4, "LDA": 15.0}, "static_permittivity_along_a_b_c": {"r²SCAN+rVV10": [23.6, 23.6, 14.7], "PBEsol": [25.5, 25.5, 15.4], "LDA": [23.6, 23.6, 15.0]}, "mean_static_permittivity": {"r²SCAN+rVV10": 20.6, "PBEsol": 22.1, "LDA": 20.7}, "principal_static_permittivities": {"r²SCAN+rVV10": [14.7, 23.1, 24.2], "PBEsol": [15.4, 24.9, 26.1], "LDA": [15.0, 23.0, 24.2]}, "optical_permittivity_along_a_b_c": {"PBEsol on the r²SCAN+rVV10 structure": [4.21, 4.21, 4.1], "PBEsol": [4.21, 4.21, 4.09], "LDA": [4.23, 4.23, 4.11]}, "normal to the film": {"static_permittivity's_numerical_range": {"r²SCAN+rVV10": [14.4, 15.0], "PBEsol": [15.1, 15.7], "LDA": [14.7, 15.4]}, "permittivity_between_fields_of_±1_MV_per_cm": {"r²SCAN+rVV10": 14.7, "PBEsol": 15.4, "LDA": 15.0}, "polarisation_gained_in_each_field_uC_per_cm2": {"r²SCAN+rVV10": [1.21, 1.21], "PBEsol": [1.27, 1.27], "LDA": [1.24, 1.24]}, "energy_stored_in_each_field_J_per_cm3": {"r²SCAN+rVV10": [0.6, 0.6], "PBEsol": [0.63, 0.63], "LDA": [0.62, 0.62]}}, "soft_mode_along_a_b_c_per_cm": {"r²SCAN+rVV10": [96, 96, 204], "PBEsol": [90, 90, 198], "LDA": [88, 88, 204]}, "its_share_of_the_ions'_permittivity": {"r²SCAN+rVV10": [0.14, 0.14, 0.31], "PBEsol": [0.14, 0.14, 0.33], "LDA": [0.16, 0.16, 0.31]}, "the_cell's_lowest_and_highest_optical_vibration_per_cm": {"PBEsol": [81, 726]}, "gap_eV": {"r²SCAN+rVV10": 4.47, "PBEsol": 3.93, "LDA": 3.94, "HSE06": 5.6, "dielectric-dependent hybrid": 6.26}, "dielectric-dependent_hybrid's_share_of_exact_exchange": 0.24, "space_group": {"r²SCAN+rVV10": "Pbca", "PBEsol": "Pbca", "LDA": "Pbca"}, "a_b_c_A": {"r²SCAN+rVV10": [4.05, 4.05, 11.786], "PBEsol": [4.042, 4.042, 11.757], "LDA": [4.006, 4.006, 11.616]}, "angles_deg": {"r²SCAN+rVV10": [90.0, 90.0, 90.0], "PBEsol": [90.0, 90.0, 90.0], "LDA": [90.0, 90.0, 90.0]}, "volume_per_formula_unit_A3": {"r²SCAN+rVV10": 96.66, "PBEsol": 96.05, "LDA": 93.18}, "mean_polar_shift_of_Zr_along_a_b_c_A": {"r²SCAN+rVV10": [0.0, 0.0, 0.0], "PBEsol": [0.0, 0.0, 0.0], "LDA": [0.0, 0.0, 0.0]}, "mean_angle_at_the_anions_that_join_octahedra_deg": {"r²SCAN+rVV10": 147.0, "PBEsol": 146.9, "LDA": 146.3}, "as_a_film": {"normal_along_a_b_c": [0.0, 0.0, 1.0], "mean_stress_in_the_plane_GPa": {"r²SCAN+rVV10": 0.0, "PBEsol": 0.0, "LDA": 0.0}, "energy_over_the_stress-free_cell_meV_per_formula_unit": {"r²SCAN+rVV10": 11.6, "PBEsol": 10.0, "LDA": 13.1}}, "what_explains_them_in_r²SCAN+rVV10": {"by_element": {"Ca": {"mean_bond_A": 2.35, "shortest_bond_A": 2.242, "coordination": 5.1, "largest_shift_A": 0.34, "mean_PBEsol_born_charge_along_a_b_c_e": [2.31, 2.31, 2.52]}, "Zr": {"mean_bond_A": 2.103, "shortest_bond_A": 2.086, "coordination": 6.0, "largest_shift_A": 0.0, "mean_PBEsol_born_charge_along_a_b_c_e": [5.71, 5.71, 4.86]}, "O": {"largest_shift_A": 0.64, "mean_PBEsol_born_charge_along_a_b_c_e": [-2.58, -2.58, -2.47]}}, "framework's_bonds": {"ideal": 24, "lost": 0, "new": 0}, "valence_edge": {"over_the_mean_potential_at_the_oxygen_cores_eV": 121.31, "elements'_shares": {"O": 0.94, "Ca": 0.05}}, "conduction_edge": {"over_the_mean_potential_at_the_oxygen_cores_eV": 125.78, "elements'_shares": {"Zr": 0.81, "Ca": 0.14, "O": 0.05}}}, "changes": {"from": "Ruddlesden–Popper Ca₂ZrO₄, stress-free", "1000 over the mean static permittivity": {"r²SCAN+rVV10": -1.3, "PBEsol": -0.9, "LDA": -1.6, "methods_agree_on_the_sign": "yes"}, "the gap, in eV": {"r²SCAN+rVV10": 0.0, "PBEsol": 0.0, "LDA": 0.0, "HSE06": 0.0, "dielectric-dependent hybrid": 0.0, "methods_agree_on_the_sign": "too close to tell"}}, "r²SCAN+rVV10_structure": {"cell_A": [[4.05, 4.05, 0.0], [4.05, -4.05, 0.0], [0.0, 0.0, -11.786]], "fractional_positions": {"Ca": "0.0142 0.5523 0.1550; 0.9858 0.4477 0.8450; 0.4858 0.0523 0.1550; 0.5142 0.9477 0.8450; 0.0142 0.9477 0.6550; 0.9858 0.0523 0.3450; 0.4858 0.4477 0.6550; 0.5142 0.5523 0.3450", "Zr": "0.0000 0.5000 0.5000; 0.5000 0.0000 0.5000; 0.0000 0.0000 0.0000; 0.5000 0.5000 0.0000", "O": "0.0986 0.5441 0.6690; 0.9014 0.4559 0.3310; 0.3042 0.3041 0.4654; 0.0986 0.9559 0.1690; 0.9014 0.0441 0.8310; 0.4014 0.0441 0.6690; 0.5986 0.9559 0.3310; 0.3042 0.1959 0.9654; 0.1958 0.8041 0.4654; 0.1958 0.6959 0.9654; 0.8042 0.1959 0.5346; 0.6958 0.6959 0.5346; 0.4014 0.4559 0.1690; 0.5986 0.5441 0.8310; 0.6958 0.8041 0.0346; 0.8042 0.3041 0.0346"}}, "run_times": ["a search with the learned potential PET-MAD, 2 runs (28 atoms): 101 to 186 s each on 16 vCPUs (AMD EPYC).", "PBEsol relaxation in VASP, 4 runs (28 atoms): 95 to 169 s each on 16 vCPUs (AMD EPYC, Intel Xeon).", "PBEsol forces on displaced atoms in VASP, 4 runs (28 atoms): 852 to 1,236 s each on 16 vCPUs (AMD EPYC, Intel Xeon).", "r²SCAN+rVV10 relaxation in VASP, 2 runs (28 atoms): 961 to 1,018 s each on 16 vCPUs (AMD EPYC).", "PBEsol permittivity and Born charges by perturbation theory in VASP, 3 runs (28 atoms): 966 to 2,087 s each on 16 vCPUs (AMD EPYC, Intel Xeon).", "r²SCAN+rVV10 forces on displaced atoms in VASP, 4 runs (28 atoms): 799 to 1,191 s each on 16 vCPUs (AMD EPYC, Intel Xeon).", "r²SCAN+rVV10 relaxation under constant forces in VASP (28 atoms): 1,328 s on 16 vCPUs (AMD EPYC).", "r²SCAN+rVV10 levels on a fine mesh in VASP (28 atoms): 299 s on 16 vCPUs (Intel Xeon).", "PBEsol relaxation under constant forces in VASP (28 atoms): 304 s on 16 vCPUs (AMD EPYC).", "PBEsol levels on a fine mesh in VASP, 3 runs (28 atoms): 151 to 399 s each on 16 vCPUs (AMD EPYC, Intel Xeon).", "LDA relaxation in VASP, 2 runs (28 atoms): 158 to 216 s each on 16 vCPUs (AMD EPYC, Intel Xeon).", "LDA forces on displaced atoms in VASP, 3 runs (28 atoms): 181 to 707 s each on 16 vCPUs (AMD EPYC).", "LDA permittivity and Born charges by perturbation theory in VASP (28 atoms): 1,516 s on 16 vCPUs (Intel Xeon).", "LDA relaxation under constant forces in VASP (28 atoms): 190 s on 16 vCPUs (AMD EPYC).", "LDA levels on a fine mesh in VASP (28 atoms): 206 s on 16 vCPUs (AMD EPYC).", "HSE06 single point in VASP, 2 runs (28 atoms): 790 to 881 s each on 32 vCPUs (AMD EPYC, Intel Xeon).", "dielectric-dependent hybrid single point in VASP (28 atoms): 1,348 s on 32 vCPUs (Intel Xeon)."]}